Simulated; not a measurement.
{"formula": "Ag2O(SO4)", "space_group": "C2/m", "property": "band gap", "method": {"name": "HSE06, without phonons or spin–orbit coupling, but for the values that name the coupling", "program": "dft", "known_error": "In our one test on a compound with trivalent Cu, Ag or Au, the mixed-valent AgO, HSE06's gap was a few tenths of an eV narrower than the measured one, though it often overstates other metals' gaps between d levels."}, "notes": ["The change that spin–orbit coupling makes to the gap is from HSE06 made self-consistent with it.", "Coordinates of k are in the reciprocal axes of the conventional cell."], "values": {"band_gap_eV": 0.58, "gap_type": "indirect", "valence_top_at": "zone-boundary point k = (0.5, 0.5, −0.5)", "conduction_bottom_at": "Γ", "least_direct_gap_eV": 0.63, "least_direct_gap_at": "Γ", "band_gap_with_spin_orbit_eV": 0.58, "least_direct_gap_with_spin_orbit_eV": 0.65}, "structure": {"cell": {"a": 10.129, "b": 6.877, "c": 7.872, "beta": 121.15}, "sites": [["Ag", "4e", 0.25, 0.25, 0], ["Ag", "4i", 0.0937, 0, 0.2502], ["S", "4i", 0.4276, 0, 0.702], ["O", "4i", 0.1428, 0, 0.9879], ["O", "4i", 0.3382, 0, 0.7987], ["O", "4i", 0.3315, 0, 0.4847], ["O", "8j", 0.0285, 0.3211, 0.7579]], "relaxed_in": "r²SCAN", "starting_structure": "a calculated one from the Open Quantum Materials Database"}, "ground_state": {"method": "r²SCAN", "program": "dft", "energy_above_hull_meV_per_atom": 89, "band_gap_eV": 0.06, "magnetic_order": "none"}, "notes_on_the_results": {"notes": ["In hindsight, the test on AgO probably shows no error of HSE06's."]}, "run_times": {"this_property": ["HSE06 single point with band energies, 4 runs (16 atoms): from 21 s (36 k-points, bands at 6 k-points) to 33 s (60 k-points, bands at 5 k-points) on 16 vCPUs (AMD EPYC), summing to 1.8 min.", "HSE06 single point, 2 runs (16 atoms): 15 s (36 k-points) and 22 s (60 k-points) on 16 vCPUs (AMD EPYC).", "r²SCAN+SOC single point with band energies (16 atoms, 120 k-points, with a search for the band edges over many further k-points): 25 s on 16 vCPUs (AMD EPYC).", "HSE06+SOC single point with band energies, 2 runs (16 atoms, 36 k-points): 88 s (bands at 3 k-points) and 92 s (bands at 5 k-points) on 32 vCPUs (AMD EPYC).", "Together these used 2.4 vCPU-hours."]}}